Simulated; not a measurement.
{"formula": "YSeF", "space_group": "P-6m2", "property": "band gap", "method": {"name": "HSE06, without phonons or spin–orbit coupling, but for the values that name the coupling", "program": "dft", "known_error": "In our tests on 150 semiconductors to which it gave 1 to 4 eV, HSE06 missed the measured gap by 0.3 eV on average, and was up to about 1 eV too narrow in ionic ones."}, "notes": ["The change that spin–orbit coupling makes to the gap is from HSE06 made self-consistent with it.", "In our tests on 16 gaps under 4 eV, HSE06 with the coupling was 0.2 eV narrower than measured on average, and it can be 1 eV narrower in an ionic crystal."], "caution": "The crystal's structure or ground state is in some doubt; see the notes after the results.", "values": {"band_gap_eV": 2.31, "gap_type": "direct", "valence_top_at": "Γ", "conduction_bottom_at": "Γ", "least_direct_gap_eV": 2.31, "band_gap_with_spin_orbit_eV": 2.17, "least_direct_gap_with_spin_orbit_eV": 2.17}, "structure": {"cell": {"a": 3.974, "c": 4.008}, "sites": [["Y", "1a", 0, 0, 0], ["Se", "1d", "1/3", "2/3", 0.5], ["F", "1e", "2/3", "1/3", 0]], "relaxed_in": "r²SCAN", "starting_structure": "a calculated one from the Alexandria database"}, "ground_state": {"method": "r²SCAN", "program": "dft", "energy_above_hull_meV_per_atom": 25, "band_gap_eV": 1.88, "magnetic_order": "none"}, "notes_on_the_results": {"notes": ["The remaining notes are on the crystal's structure and ground state.", "Another structure of this formula, one from the Materials Project in space group P2_1/m, lies 12 meV per atom below the crystal."]}, "run_times": {"this_property": ["HSE06 single point (3 atoms, 6×6×6 k-mesh): 9 s on 16 vCPUs (Intel Xeon).", "r²SCAN+SOC single point with band energies (3 atoms, 5×5×5 k-mesh, with a search for the band edges over many further k-points): 8 s on 4 vCPUs (Intel Xeon).", "HSE06+SOC single point (3 atoms, 6×6×6 k-mesh): 14 s on 16 vCPUs (AMD EPYC).", "Together these used 6.7 vCPU-minutes."]}}